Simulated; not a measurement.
{"formula": "BaSrPdO3", "space_group": "C2/m", "property": "large polarons", "method": {"name": "r²SCAN, by Fröhlich's model and Feynman's solution of it, from the band masses, the Born charges and the vibrations at Γ", "program": "dft", "known_error": "In our tests on six simple semiconductors and halides, the electrons' coupling lay within 20% of the value that follows from measurements in five (listed by Devreese, arXiv:cond-mat/0004497) and was half of it in CuCl (whose measured phonon we took from memory), and holes, edges of d or f bands and compounds of Pb, Bi or Po weren't tested."}, "notes": ["Masses are in electron masses, at the polar phonons' energy from each band edge, and α is the Fröhlich coupling. The model leaves out short-range forces, which can trap a carrier whatever its α.", "Here k is in the reciprocal vectors of the cell that is given."], "caution": "Some of these results are doubtful; see the notes after them.", "structure": {"cell": {"a": 13.551, "b": 4.036, "c": 7.42, "beta": 105.82}, "sites": [["Ba", "4i", 0.1448, 0, 0.0749], ["Sr", "4i", 0.1473, 0, 0.5712], ["Pd", "4i", 0.4994, 0, 0.7402], ["O", "4i", 0.0005, 0, 0.7221], ["O", "4i", 0.3412, 0, 0.6598], ["O", "4i", 0.3433, 0, 0.1838]], "relaxed_in": "r²SCAN", "starting_structure": "a calculated one from the Alexandria database"}, "values": {"electron_frohlich_coupling": null, "electron_polaron_binding_meV": null, "electron_polaron_mass_m_e": null, "hole_frohlich_coupling": 3.89, "hole_polaron_binding_meV": 189, "hole_polaron_mass_m_e": null, "mean_longitudinal_polar_phonon_meV": 44}, "ground_state": {"method": "r²SCAN", "program": "dft", "energy_above_hull_meV_per_atom": 3, "magnetic_order": "none"}, "notes_on_the_results": {"notes": ["ε∞ is 5.33 and ε₀ is 14.8, and 1/ε∞ − 1/ε₀, as a mean over directions, is 0.121. The longitudinal polar modes that screen most lie between 19 and 80 meV. One mean stands for them only roughly.", "Electrons, at the zone-boundary point k = (1, 0, 0): the conductivity mass is 0.48, and α uses ⟨√m⟩² = 0.95. Summed over the polar modes, α is 2.23, and with a mean phonon of 44 meV the length √(ħ/2mω) is 9.5 Å. The polaron is bound by 102 meV, and its mass is 1.0. With the band's anisotropy, the coupling adds to the polaron's mass, to first order, as α = 3.77 would in a round band. By direction and band, the masses run from about 0.17 to 5.9 or more, so one mass stands for them only roughly. None of these numbers for the electrons counts as a value, since in r²SCAN another valley at Γ, or a flat stretch of the band, lies within 0.05 eV of their edge, and the model leaves that out.", "Holes, at the zone-boundary point k = (0.5, 0.5, 0): the conductivity mass is 2.3, and α uses ⟨√m⟩² = 3.3. Summed over the polar modes, α is 3.89, and with a mean phonon of 46 meV the length √(ħ/2mω) is 5.0 Å. The polaron is bound by 189 meV, and its mass is 10. With the band's anisotropy, the coupling adds to the polaron's mass, to first order, as α = 5.58 would in a round band. By direction and band, the masses run from about 1.1 to 55 or more, so one mass stands for them only roughly. The polaron's mass counts as no value, since at so strong a coupling it rises steeply with any error in α, and the carrier may trap itself.", "Each band within 0.12 eV of an edge is calculated out to 0.4 Å⁻¹ from it, and interpolated smoothly between the calculated directions. The conductivity mass is from the carriers' mean squared speed in those bands, by Boltzmann's weights. Their kT is set to two fifths of the phonons' energy, so that a parabolic band's current would be carried at that energy.", "For the coupling and the range of masses, a band is taken as a parabola in each direction, which understates α and the polaron's mass where it flattens further out. Where it doesn't reach the phonons' energy, the parabola is fitted where it comes nearest to that, and is rough. In the coupling, a split-off band counts by its Boltzmann factor at 300 K, or is left out if it's over 0.04 eV away and flat in some direction. A polaron's mass is the conductivity mass times the factor that Feynman's whole solution gives for the ellipsoid that best fits its band.", "With so narrow a calculated gap, ε∞ and a light band's mass can be far off, and the polarons' values with them.", "The remaining notes are on the crystal's structure and ground state.", "In our tests on compounds of Rh, Ir, Pd, Pt or Au with oxygen or a halogen, so narrow a gap in r²SCAN was typically 45 to 65% narrower than HSE06's, which may itself be too wide."]}, "run_times": {"this_property": ["r²SCAN DFPT Γ-point phonons, permittivity and Born charges with their ground state (12 atoms, 120 k-points, further k-points of its own for the field's response): 2.4 min on 16 vCPUs (AMD EPYC).", "r²SCAN single point with band energies, 2 runs (12 atoms, 120 k-points): 12 s (bands at 105 k-points) and 13 s (bands at 189 k-points) on 16 vCPUs (AMD EPYC).", "r²SCAN single point with band energies, 3 runs (12 atoms, 120 k-points, bands at 5 k-points): 13 to 15 s each on 4 vCPUs (AMD EPYC), summing to 42 s.", "Together these used 47 vCPU-minutes."]}}